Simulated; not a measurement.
{"formula": "HfMoP", "space_group": "P-62m", "property": "plasma frequency and Fermi velocity", "method": {"name": "r²SCAN", "program": "The DFT code and BoltzTraP2 26.3.1", "known_error": "In our tests on 28 metals, its plasma frequencies missed the measured ones by 13% in the median and were mostly too high, most of all in the magnets Fe and FeSn, at 1.7 and 2.6 times the measured."}, "notes": ["BoltzTraP2 interpolated the bands from 800 irreducible k-points. The sums over the Fermi surface are at 300 K, without spin–orbit coupling. The plasma frequency is Drude's, unscreened. All electrons are taken to have one mean free path λ, which isn't calculated. Correlations that make electrons heavier are left out."], "structure": {"cell": {"a": 6.903, "c": 3.405}, "sites": [["Hf", "3f", 0.4027, 0, 0], ["Mo", "3g", 0.7471, 0, 0.5], ["P", "1a", 0, 0, 0], ["P", "2d", "1/3", "2/3", 0.5]], "relaxed_in": "r²SCAN", "starting_structure": "a calculated one from the Materials Project"}, "values": {"plasma_frequency_eV": 2.57, "rms_fermi_velocity_1e5_m_per_s": 3.49, "resistivity_times_mean_free_path_1e-16_ohm_m2": 27.6, "lowest_plasma_frequency_eV": 2.12, "highest_plasma_frequency_eV": 3.31, "resistivity_times_mean_free_path_along_best_axis_1e-16_ohm_m2": 16.9, "resistivity_times_mean_free_path_along_worst_axis_1e-16_ohm_m2": 40.6}, "ground_state": {"method": "r²SCAN", "program": "dft", "energy_above_hull_meV_per_atom": 0, "magnetic_order": "none"}, "notes_on_the_results": {"notes": ["The plasma frequency is 2.12 eV in the ab plane and 3.31 along c, with a root mean square of 2.57.", "The resistivity times λ is 40.6 × 10⁻¹⁶ Ω m² in the ab plane and 16.9 along c, with a harmonic mean of 27.6."]}, "run_times": {"this_property": ["r²SCAN single point with band energies, 2 runs (9 atoms, 432 k-points): 20 s (bands at 64 k-points) and 31 s (bands at 140 k-points) on 4 vCPUs (AMD EPYC).", "r²SCAN single point with band energies, 5 runs (9 atoms, 432 k-points): from 15 s (bands at 336 k-points) to 54 s (bands at 800 k-points) on 16 vCPUs, summing to 3.3 min.", "BoltzTraP2, band interpolation and Boltzmann transport, 4 runs (9 atoms, 5 bands): from 3 s (64 irreducible k-points) to 7 s (800 irreducible k-points) on 4 vCPUs (Intel Xeon), summing to 18 s.", "Together these used 57 vCPU-minutes."]}}